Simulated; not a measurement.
{"formula": "HfRhP", "space_group": "Pnma", "property": "electric field gradients and quadrupole couplings", "method": {"name": "r²SCAN", "program": "dft", "known_error": "In our tests on 74 crystals, 83 quadrupole couplings of various elements lay typically 10% from the measured ones, and within 25% four times in five, though small ones can be far off."}, "notes": ["The gradients are for atoms at rest. Vzz is the tensor's principal value of largest size. A coupling is the size of eQVzz/h, for the isotope's tabulated quadrupole moment Q (Stone, IAEA, INDC(NDS)-0833, 2021).", "Spin–orbit coupling is left out, which can move the gradients at and beside Hf. In our tests it moved some heavy elements' by next to nothing, and Bi's in Bi₂Se₃ by over half."], "caution": "Some of these results are doubtful; see the notes after them.", "structure": {"cell": {"a": 6.451, "b": 3.767, "c": 7.379}, "sites": [["Hf", "4c", 0.0284, 0.25, 0.1801], ["Rh", "4c", 0.1445, 0.25, 0.5635], ["P", "4c", 0.257, 0.25, 0.8766]], "relaxed_in": "r²SCAN", "starting_structure": "a calculated one, made by putting other elements into a structure from the Materials Project or the Crystallography Open Database and relaxing it with the learned potential PET-OMat"}, "values": {"sites": {"Hf": {"Vzz_1e21_V_per_m2": -8.26, "asymmetry": 0.06, "Vzz_axis": "at 85° to its shortest bond (to P)", "isotope": "177Hf", "quadrupole_coupling_size_MHz": 673, "highest_NQR_line_MHz": 144}, "Rh": {"Vzz_1e21_V_per_m2": -1.02, "asymmetry": 0.69}, "P": {"Vzz_1e21_V_per_m2": 2.48, "asymmetry": 0.16}}}, "ground_state": {"method": "r²SCAN", "program": "dft", "energy_above_hull_meV_per_atom": 0, "magnetic_order": "none"}, "notes_on_the_results": {"notes": ["Among the atoms of Hf, Vzz lies along 2 different directions.", "At Rh and P, a coarser mesh of k-points may change the gradient by up to a quarter, or by 0.04 × 10²¹ V/m² where it is small."]}, "run_times": {"this_property": ["r²SCAN single point with electric field gradients (12 atoms, 1,008 k-points): 14 s on 16 vCPUs (AMD EPYC).", "r²SCAN single point with electric field gradients (12 atoms, 500 k-points): 29 s on 4 vCPUs (AMD EPYC).", "Together these used 5.7 vCPU-minutes."]}}